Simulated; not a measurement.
{"formula": "AgTaO3", "space_group": "R-3c", "property": "relaxed structure and ground state", "method": {"name": "PBEsol", "program": "dft", "in_general": "The crystal is relaxed with density functional theory in a plane-wave PAW code, using PBEsol, a GGA functional, with spin. DFT starts from a learned potential's guess (PET-MAD or PET-OMat) where that lies near the starting structure, and from the starting structure too where the guess goes far. A few collinear magnetic orders are tried wherever a moment survives, and the relaxation keeps the starting symmetry unless such an order lowers it. All this is at 0 K, for perfectly ordered crystals, without zero-point energy, spin–orbit coupling, a Hubbard U or long-range dispersion forces."}, "structure": {"cell": {"a": 5.477, "c": 13.805}, "sites": [["Ag", "6a", 0, 0, 0.25], ["Ta", "6b", 0, 0, 0], ["O", "18e", 0.4321, 0, 0.25]], "relaxed_in": "PBEsol", "starting_structure": "a measured one from the Crystallography Open Database", "before_relaxation": {"space_group": "R3c", "cell": {"a": 5.528, "c": 13.716}, "sites": [["Ag", "6a", 0, 0, 0], ["Ta", "6a", 0, 0, 0.2492], ["O", "18b", 0.0097, 0.4499, 0.4982]]}}, "values": {"volume_Å3_per_atom": 11.95, "density_g_per_cm3": 9.36, "formation_energy_eV_per_atom": -2.019, "band_gap_eV": 1.76, "least_direct_gap_eV": 1.87, "magnetic_order": "none"}, "measured": ["Measured at an unlisted temperature, in space group R3c: a = 5.528 Å and c = 13.716 Å (Zeitschrift für Kristallographie 177, 53, 1986; COD 8103400). The relaxed volume is 1.2% smaller. The relaxed crystal is more symmetric than the measured one: its cell's shape differs by strains of up to 1.1%, and its atoms are displaced by up to 0.09 Å."], "notes_on_the_results": {"notes": ["Relaxed AgTaO₃: space group R-3c, 10 atoms in the primitive cell, 11.95 Å³ per atom, 9.36 g/cm³", "The crystal began in space group R3c with 10 atoms in the primitive cell, and ended within 0.03 Å of this higher symmetry.", "Neighbours: Ag has 9 O (3 at 2.37 and 6 at 2.82 Å) [3 more O at 3.11 Å]. Ta has 6 O at 1.99 Å [TaO₆ octahedron]. O has 2 Ta at 1.99 Å (158° apart) and 3 Ag (1 at 2.37 and 2 at 2.82 Å). The shortest Ag–Ta distance is 3.36 Å, Ag–Ag 3.91 Å and Ta–Ta 3.91 Å.", "Formation energy: −2.019 eV per atom, from fcc Ag (space group Fm-3m), bcc Ta (space group Im-3m) and O₂ molecules.", "Magnetism: no moments survive from a start with parallel spins.", "Band gap (PBEsol): 1.76 eV, indirect, from a point near k = (0.5, 0, 0) to the zone-boundary point k = (0, 0.5, 1). The least direct gap is 1.87 eV, at the zone-boundary point k = (0, 0.5, 1). Here k is in the reciprocal axes of the conventional cell."]}, "run_times": {"this_calculation": ["PBEsol single point (10 atoms, 4×4×4 k-mesh, spin-polarised): 5 s on 4 vCPUs (AMD EPYC).", "PBEsol relaxation, 2 runs (10 atoms): 7 s (7×7×7 k-mesh, 2 steps) and 10 s (4×4×4 k-mesh, 11 steps) on 4 vCPUs (AMD EPYC).", "PBEsol single point with band energies, 2 runs (10 atoms, 108 k-points): 5 s (bands at 18 k-points) and 7 s (bands at 62 k-points) on 4 vCPUs (AMD EPYC).", "Together these used 2.3 vCPU-minutes."]}}